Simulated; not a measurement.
{"formula": "Zr2Mo2C3", "space_group": "C2/m", "property": "relaxed structure and formation energy", "method": {"name": "r²SCAN", "program": "dft", "known_error": "On alloys and other crystals with few anions or none in our tests, it missed measured formation enthalpies by 0.05 eV per atom and volumes by 1.5% on average. Its competing phases and elements may have used any of our builds. Put on one zero, their energies agreed within 0.13 meV per atom in nine of ten, but about one magnetic run in fifty ended in another state."}, "notes": ["A learned potential took the relaxation's first steps, and DFT finished it. No distortion of lower symmetry was looked for, except any that an order of spins or orbitals brings, so the crystal may be unstable against one.", "The hull is built from a list of measured and predicted phases of these elements, in the same method. Most of those were relaxed by a learned potential and then loosely by DFT, which in a few left the potential's cell as it was.", "In our tests the cohesive energies of 22 transition metals missed by 0.4 eV per atom on average, and a compound carries its elements' errors in proportion.", "The states at the Fermi level are averaged over about 0.1 eV.", "A label such as C1 counts that element's sites, in the structure's order.", "The formation energy is relative to ω-Zr (lower in r²SCAN than its usual form), bcc Mo and graphite.", "Our list of phases has no other structure of this formula, so none was compared."], "structure": {"cell": {"a": 11.017, "b": 3.204, "c": 5.488, "beta": 108.15}, "sites": [["Zr", "4i", 0.385, 0, 0.1559], ["Mo", "4i", 0.1489, 0, 0.3413], ["C", "2a", 0, 0, 0], ["C", "4i", 0.2472, 0, 0.748]], "relaxed_in": "r²SCAN", "before_relaxation": {"source": "a calculated one from the Open Quantum Materials Database", "space_group": "C2/m", "cell": {"a": 11.045, "b": 3.212, "c": 5.502, "beta": 107.87}, "sites": [["Zr", "4i", 0.3849, 0, 0.1548], ["Mo", "4i", 0.1487, 0, 0.3411], ["C", "2a", 0, 0, 0], ["C", "4i", 0.2471, 0, 0.7468]]}}, "values": {"formation_energy_eV_per_atom": -0.624, "energy_above_hull_meV_per_atom": 6, "cohesive_energy_eV_per_atom": 7.12, "band_gap_eV": 0.0, "states_at_fermi_level_per_eV_per_atom": 0.43, "unenhanced_sommerfeld_coefficient_mJ_per_K2_per_mol_of_atoms": 1.02, "density_g_per_cm3": 7.4, "volume_Å3_per_atom": 13.15, "magnetic_order": "none", "dimensions_of_bonding": 3, "is_polar": false, "nearest_neighbours_Å": {"Mo–C": 2.07, "Zr–C": 2.28}, "neighbours": {"Zr": "5 C (1 at 2.28, 2 at 2.33 and 2 at 2.36 Å), 7 Mo at 3.07 to 3.31 Å and 5 Zr (2 at 3.20, 2 at 3.34 and 1 at 3.47 Å)", "Mo": "4 C (1 at 2.07, 2 at 2.11 and 1 at 2.16 Å), 4 Mo (2 at 2.85 and 2 at 3.20 Å) and 7 Zr at 3.07 to 3.31 Å", "C1": "2 Mo at 2.07 Å (180° apart) and 4 Zr at 2.36 Å", "C2": "3 Mo (2 at 2.11 and 1 at 2.16 Å) and 3 Zr (1 at 2.28 and 2 at 2.33 Å)"}, "lowest_mixture_of_other_formulas": [{"formula": "ZrC", "space_group": "Fm-3m", "share_of_atoms": 0.571, "formation_energy_eV_per_atom": -1.003, "structure_is_from": "the Materials Project"}, {"formula": "Mo2C", "space_group": "Pbcn", "share_of_atoms": 0.429, "formation_energy_eV_per_atom": -0.132, "structure_is_from": "the Materials Project"}], "energy_above_that_mixture_meV_per_atom": 6}, "notes_on_the_results": {"notes": ["Through its 5 C, Zr shares edges with 5 Zr and 3 Mo, and corners with 2 Zr (Zr–C–Zr 180°) and 7 Mo. Through its 4 C, Mo shares edges with 3 Zr and 2 Mo, and corners with 7 Zr and 3 Mo (Mo–C–Mo 99 to 180°).", "The relaxed crystal is itself among the listed phases, one from OQMD.", "No lower state came from starting with parallel or opposed spins."]}, "run_times": {"relaxation_and_ground_state": ["The learned potential PET-MAD, first guess at the structure, which DFT may not use (7 atoms): 12 s on 4 vCPUs (Intel Xeon).", "r²SCAN single point, 9 runs (7 atoms): from 9 s (392 k-points, light settings) to 24 s (392 k-points, spin-polarised, light settings) on 4 vCPUs (AMD EPYC), summing to 2.0 min.", "r²SCAN single point, 4 runs (14 atoms, 216 k-points, spin-polarised, light settings): 6 to 14 s each on 16 vCPUs (AMD EPYC), summing to 41 s.", "r²SCAN relaxation (7 atoms, 432 k-points, 6 steps): 5 s on 16 vCPUs (AMD EPYC).", "r²SCAN single point with band energies (7 atoms, 525 k-points, bands at 614 k-points): 9 s on 16 vCPUs (AMD EPYC).", "Together these used 23 vCPU-minutes."]}}